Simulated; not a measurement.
{"material": "Rh2Sb", "space_group": "Pnma (62)", "method": "Plane-wave PAW DFT in our DFT code, on a perfect, fully ordered crystal, which may really be disordered, or stable only at another pressure or temperature. The main method, r²SCAN, relaxed it at 0 K within its space group, and searched its primitive cell for a lower electronic or magnetic state. Its Fermi surface is in r²SCAN, PBEsol, LAK (the meta-GGA of Lebeda, Aschebrock and Kümmel), HSE06 and r²SCAN with spin–orbit coupling, all from that structure and any moments, with no further search. Spin–orbit coupling is left out unless it's named. The interpolated bands were cut into sheets at a row of energies, for a thermal mean at 295 K, and Chambers's formula was summed over the electrons' semiclassical orbits on them, without magnetic breakdown. Except in any section on phonons, the scattering isn't calculated. Every state is assumed to have either the same mean free path λ or the same relaxation time, whose size then cancels from the weak-field Hall coefficient. In r²SCAN, PBEsol, LAK and r²SCAN with spin–orbit coupling the sheets are the program's coarser ones, since the run with the usual ones failed. The Hall tensors for assumed scattering in r²SCAN, PBEsol, LAK and r²SCAN with spin–orbit coupling, at 295 K, and any bands' parts of them, come instead from further runs, in which our own code summed the weak-field limit of Chambers's formula over the sheets' triangles, with no orbits. Those sheets were cut at the usual accuracy, though in PBEsol, LAK and r²SCAN with spin–orbit coupling without the program's optional refinement.", "definitions": "The Hall tensor R is that of E = (R B) × J, and is negative for electrons. Its mean is a third of its trace. The Hall density is 1/|eR|, from that mean, and counts the carriers only for a single round pocket. ρλ is the resistivity times an equal path, and its mean is that of the mean conductivity. The Hall mobility is the size of the mean R over the mean resistivity, so in an anisotropic metal it mixes directions. It's left out where the anisotropy is extreme, or puts it above the mobility for every choice of axes. The ballistic conductance is per area of the named plane. x lies along a, y in the plane of a and b, and z at right angles to both.", "tests": "Our tests, as shares of a Hall tensor's largest component (or of 0.5e-10 m³/C, if that is more), for assumed scattering: in the main method, finer meshes and sheets moved about 4,000 metals' tensors at 0 K by a median 0.3%, about one in 100 by over 10%, and the worst by 56%. Our own sum over the triangles stands in for the orbits where the usual sheets failed, where ρλ differs over tenfold between directions, or where the tensors at 0 and 295 K lie very far apart. In PBEsol, VASP with BoltzTraP2 repeated 131 cells of up to 8 atoms within a median 2.5% for equal paths and 5% for equal times, though a tenth were over about 20% off, and the worst 73%. The finer settings moved the mean transverse magnetoresistance at 100 T nm by a median 0.3% of itself and up to 20%, where it's over 0.001%. HSE06's k-mesh is twice as coarse as the others', and neither it nor the phonons' meshes were tested.", "lab_check": "Our Hall coefficients missed their lab check, which was fixed beforehand for equal paths. In 15 nonmagnetic compounds at room temperature, two of them silicides and none an aluminide, the main method's differed from the measured ones by a median 59%, with one sign wrong, and 5 of 14 elements' signs were wrong too. For equal times the compounds' differed by 57%, with no sign wrong. With the phonons' own scattering they differed by 39%, with no sign wrong, in the 14 that gave a value. Most of the measurements are of films or were read off figures, and three doubtful ones were left out. Other studies of three of our worst misses, which we looked for only afterwards, differ from those used by up to tenfold and lie nearer to ours, so these figures may overstate our errors up to twofold.", "series": ["Crystals in Pnma with 4+4 Rh and 4 X in the primitive cell: Hall coefficients"], "doubts": ["Some of these results are doubtful; see the notes after them."], "with_the_phonons'_scattering": "Its phonons weren't calculated, so its stability is unchecked too.", "Hall_coefficient_at_295_K_for_assumed_scattering_1e-10_m3_C": {"r²SCAN": {"equal_mean_free_paths": {"field along a": 0.781, "field along b": 8.83, "field along c": 2.69, "mean": 4.1}, "equal_relaxation_times": {"field along a": 0.745, "field along b": 7.17, "field along c": 3.49, "mean": 3.8}}, "PBEsol": {"equal_mean_free_paths": {"field along a": -0.537, "field along b": 10.0, "field along c": 3.25, "mean": 4.25}, "equal_relaxation_times": {"field along a": -0.403, "field along b": 7.79, "field along c": 4.37, "mean": 3.92}}, "LAK": {"equal_mean_free_paths": {"field along a": 1.82, "field along b": 7.29, "field along c": 1.92, "mean": 3.68}, "equal_relaxation_times": {"field along a": 1.78, "field along b": 6.0, "field along c": 2.97, "mean": 3.58}}, "HSE06": {"equal_mean_free_paths": {"field along a": 0.574, "field along b": 9.88, "field along c": 4.16, "mean": 4.87}, "equal_relaxation_times": {"field along a": -0.492, "field along b": 9.22, "field along c": 3.42, "mean": 4.05}}, "r²SCAN with spin–orbit coupling": {"equal_mean_free_paths": {"field along a": -0.005, "field along b": 9.8, "field along c": 3.4, "mean": 4.4}, "equal_relaxation_times": {"field along a": 0.176, "field along b": 8.3, "field along c": 4.1, "mean": 4.19}}}, "its_mean_for_equal_paths": {"sign": "All 5 methods with a value have it positive, though they share that assumption.", "range_across_methods_1e-10_m3_C": 1.19, "as_percent_of_their_mean_size": 28.0}, "from_that_mean": {"r²SCAN": {"sign": "as of holes", "Hall_density_1e22_per_cm3": 1.52, "Hall_density_per_atom": 0.245, "Hall_mobility_for_each_nm_of_path_cm2_V_s": 1.9}, "PBEsol": {"sign": "as of holes", "Hall_density_1e22_per_cm3": 1.47, "Hall_density_per_atom": 0.236, "Hall_mobility_for_each_nm_of_path_cm2_V_s": 1.94}, "LAK": {"sign": "as of holes", "Hall_density_1e22_per_cm3": 1.7, "Hall_density_per_atom": 0.273, "Hall_mobility_for_each_nm_of_path_cm2_V_s": 1.74}, "HSE06": {"sign": "as of holes", "Hall_density_1e22_per_cm3": 1.28, "Hall_density_per_atom": 0.206, "Hall_mobility_for_each_nm_of_path_cm2_V_s": 2.03}, "r²SCAN with spin–orbit coupling": {"sign": "as of holes", "Hall_density_1e22_per_cm3": 1.42, "Hall_density_per_atom": 0.228, "Hall_mobility_for_each_nm_of_path_cm2_V_s": 1.96}}, "by_band_in_r²SCAN_for_equal_paths": {"about": "The bands near the Fermi level, upwards in energy, but for those with next to no part. Two that a screw axis sticks together on a face of the zone count as one.", "bands": [{"percent_of_the_conductivity": 0.0, "part_of_the_mean_Hall_coefficient_1e-10_m3_C": 0.006}, {"percent_of_the_conductivity": 60.9, "part_of_the_mean_Hall_coefficient_1e-10_m3_C": 7.88}, {"percent_of_the_conductivity": 39.1, "part_of_the_mean_Hall_coefficient_1e-10_m3_C": -3.79}]}, "magnetoresistance": {"about": "The rise of the resistivity in a field, in % and to no finer than 0.001, for equal paths. It depends only on the field times the path. A mean is over fields and currents along x, y and z. These values have no lab check.", "transverse_mean": {"r²SCAN": {"100 T nm": 1.9, "1000 T nm": 55.0}, "PBEsol": {"100 T nm": 1.8, "1000 T nm": 52.0}, "LAK": {"100 T nm": 1.9, "1000 T nm": 57.0}, "HSE06": {"100 T nm": 2.0, "1000 T nm": 62.0}, "r²SCAN with spin–orbit coupling": {"100 T nm": 2.3, "1000 T nm": 57.0}}, "longitudinal_mean": {"r²SCAN": {"100 T nm": 0.78, "1000 T nm": 16.0}, "PBEsol": {"100 T nm": 0.75, "1000 T nm": 14.0}, "LAK": {"100 T nm": 0.86, "1000 T nm": 17.0}, "HSE06": {"100 T nm": 0.79, "1000 T nm": 15.0}, "r²SCAN with spin–orbit coupling": {"100 T nm": 0.69, "1000 T nm": 13.0}}, "in_r²SCAN_at_100_T_nm": {"field along x": {"current along x": 1.1, "current along y": 1.9, "current along z": 2.0}, "field along y": {"current along x": 2.2, "current along y": 0.73, "current along z": 1.1}, "field along z": {"current along x": 2.6, "current along y": 1.5, "current along z": 0.55}}}, "Fermi_surface": {"r²SCAN": {"rho_lambda_1e-16_ohm_m2": {"along a": 27.8, "along b": 21.3, "along c": 17.9, "mean": 21.6}, "mean_speed_1e5_m_s": 2.64, "ballistic_conductance_1e15_S_m2": {"(001)": 0.372, "(100)": 0.278, "(010)": 0.338, "(110)": 0.328, "(101)": 0.338, "(011)": 0.357, "(111)": 0.349}}, "PBEsol": {"rho_lambda_1e-16_ohm_m2": {"along a": 27.6, "along b": 22.2, "along c": 17.9, "mean": 21.9}, "mean_speed_1e5_m_s": 2.47, "ballistic_conductance_1e15_S_m2": {"(001)": 0.371, "(100)": 0.276, "(010)": 0.327, "(110)": 0.322, "(101)": 0.336, "(011)": 0.348, "(111)": 0.343}}, "LAK": {"rho_lambda_1e-16_ohm_m2": {"along a": 27.0, "along b": 20.4, "along c": 17.8, "mean": 21.1}, "mean_speed_1e5_m_s": 2.7, "ballistic_conductance_1e15_S_m2": {"(001)": 0.376, "(100)": 0.287, "(010)": 0.352, "(110)": 0.338, "(101)": 0.344, "(011)": 0.369, "(111)": 0.358}}, "HSE06": {"rho_lambda_1e-16_ohm_m2": {"along a": 30.1, "along b": 23.7, "along c": 20.1, "mean": 24.0}, "mean_speed_1e5_m_s": 3.16, "ballistic_conductance_1e15_S_m2": {"(001)": 0.331, "(100)": 0.256, "(010)": 0.304, "(110)": 0.297, "(101)": 0.304, "(011)": 0.322, "(111)": 0.315}}, "r²SCAN with spin–orbit coupling": {"rho_lambda_1e-16_ohm_m2": {"along a": 29.4, "along b": 22.2, "along c": 18.4, "mean": 22.5}, "mean_speed_1e5_m_s": 2.46, "ballistic_conductance_1e15_S_m2": {"(001)": 0.358, "(100)": 0.261, "(010)": 0.323, "(110)": 0.313, "(101)": 0.324, "(011)": 0.345, "(111)": 0.336}}}, "at_0_K": {"Hall_coefficient_1e-10_m3_C": {"r²SCAN": {"equal_mean_free_paths": {"field along a": 3.1, "field along b": 9.14, "field along c": 2.62, "mean": 4.95}, "equal_relaxation_times": {"field along a": 1.95, "field along b": 8.08, "field along c": 4.52, "mean": 4.85}}}, "largest_change_of_a_component_with_finer_meshes_and_sheets_in_r²SCAN": {"equal_mean_free_paths": {"1e-10_m3_C": 0.013, "percent_of_the_largest_component": 0.1}, "equal_relaxation_times": {"1e-10_m3_C": 0.015, "percent_of_the_largest_component": 0.2}}}, "copper_calculated_likewise": {"Hall_coefficient_at_295_K_1e-10_m3_C": {"with_the_phonons'_scattering": {"r²SCAN": -0.399, "PBEsol": -0.389, "RPBE": -0.477}, "equal_mean_free_paths": {"r²SCAN": -0.357, "PBEsol": -0.358, "LAK": -0.35, "HSE06": -0.375}, "equal_relaxation_times": {"r²SCAN": -0.452, "PBEsol": -0.453, "LAK": -0.444, "HSE06": -0.472}}, "transverse_magnetoresistance_at_100_T_nm_percent": {"r²SCAN": 0.027, "PBEsol": 0.027, "LAK": 0.027, "HSE06": 0.028}}, "structure_in_r²SCAN": {"conventional_cell": {"lengths_A": [5.8075, 4.1698, 7.9715], "angles_deg": [90.0, 90.0, 90.0]}, "primitive_vectors_A": [[5.8075, 0.0, 0.0], [0.0, 4.1698, 0.0], [0.0, 0.0, 7.9715]], "fractional_sites": [["Rh", 0.0403, 0.25, 0.1986], ["Rh", 0.4597, 0.75, 0.6986], ["Rh", 0.9597, 0.75, 0.8014], ["Rh", 0.5403, 0.25, 0.3014], ["Rh", 0.158, 0.25, 0.5691], ["Rh", 0.342, 0.75, 0.0691], ["Rh", 0.842, 0.75, 0.4309], ["Rh", 0.658, 0.25, 0.9309], ["Sb", 0.2171, 0.25, 0.8916], ["Sb", 0.2829, 0.75, 0.3916], ["Sb", 0.7829, 0.75, 0.1084], ["Sb", 0.7171, 0.25, 0.6084]]}, "notes_on_the_results": {"doubts": ["In HSE06 the program warned of a possible lower state, with a gap or unpaired spins, though true metals can get that warning too. None was searched for."]}, "run_times": ["r²SCAN relaxation of the crystal, with a search for lower electronic states, in our DFT code (12 atoms): 289 s on 32 vCPUs (AMD EPYC 9755).", "r²SCAN Fermi sheets at 295 K, with their orbits in a magnetic field, in our DFT code, in which at least one calculation stopped for want of memory: 120 s on 16 vCPUs (Intel Xeon).", "r²SCAN Fermi sheets at 295 K, with their orbits in a magnetic field, in our DFT code (12 atoms): 47 s on 16 vCPUs (Intel Xeon).", "r²SCAN Fermi sheets at 0 K, with their orbits in a magnetic field, in our DFT code, 2 runs (12 atoms): 84 to 114 s each on 16 vCPUs (Intel Xeon).", "PBEsol Fermi sheets at 295 K, with their orbits in a magnetic field, in our DFT code, in which at least one calculation stopped for want of memory: 105 s on 16 vCPUs (Intel Xeon).", "PBEsol Fermi sheets at 295 K, with their orbits in a magnetic field, in our DFT code (12 atoms): 27 s on 16 vCPUs (AMD EPYC).", "LAK Fermi sheets at 295 K, with their orbits in a magnetic field, in our DFT code, in which at least one calculation stopped for want of memory: 357 s on 16 vCPUs (Intel Xeon).", "LAK Fermi sheets at 295 K, with their orbits in a magnetic field, in our DFT code (12 atoms): 59 s on 16 vCPUs (AMD EPYC).", "HSE06 Fermi sheets at 295 K, with their orbits in a magnetic field, in our DFT code (12 atoms): 394 s on 16 vCPUs (Intel Xeon).", "r²SCAN with spin–orbit coupling Fermi sheets at 295 K, with their orbits in a magnetic field, in our DFT code, in which at least one calculation stopped for want of memory: 207 s on 16 vCPUs (AMD EPYC).", "r²SCAN with spin–orbit coupling Fermi sheets at 295 K, with their orbits in a magnetic field, in our DFT code (12 atoms): 240 s on 16 vCPUs (Intel Xeon).", "r²SCAN Fermi sheets at 295 K, for the sum over their triangles, in our DFT code (12 atoms): 220 s on 16 vCPUs (Intel Xeon).", "PBEsol Fermi sheets at 295 K, for the sum over their triangles, in our DFT code (12 atoms): 66 s on 16 vCPUs (Intel Xeon).", "LAK Fermi sheets at 295 K, for the sum over their triangles, in our DFT code (12 atoms): 56 s on 16 vCPUs (AMD EPYC).", "r²SCAN with spin–orbit coupling Fermi sheets at 295 K, for the sum over their triangles, in our DFT code (12 atoms): 199 s on 16 vCPUs (Intel Xeon)."]}